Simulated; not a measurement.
{"title": "Ligand's removal by a reducing agent's fragment, on bare Pt(111): first SiMe₃Cl dissociates at its bond to Cl; and in this step the two parts join again and leave", "sort": "ligand's removal by a reducing agent's fragment", "process": "Steps of this sort occur in the reducing step of a metal's deposition. These molecules and this surface are one of many combinations that were calculated for comparison, and need not be a working process.", "equation": "Cl* + SiMe₃* → SiMe₃Cl", "notation": "A star marks what is bound to the surface. Me is methyl.", "surface": "bare Pt(111), carrying the product of SiMe₃Cl → SiMe₃* + Cl*. Its Si atom is bonded to one Pt of the face's own", "molecules": ["SiMe₃Cl, chlorotrimethylsilane"], "series": [{"series": "on several surfaces: first SiMe₃Cl dissociates at its bond to Cl; and in this step the two parts join again and leave", "what_changes": "the surface", "here": "bare Pt(111)"}, {"series": "on bare Pt(111): first SiMe₃L dissociates at its bond to L; and in this step the two parts join again and leave", "what_changes": "the ligand L", "here": "Cl"}, {"series": "on bare Pt(111): first a precursor of Si dissociates at its bond to Cl; and in this step the two parts join again and leave", "what_changes": "the rest of the precursor", "here": "SiMe₃Cl"}], "method": {"slab": "The slab was cut from the bulk crystal, with 4 atomic layers. The lowest 2 are held at the bulk's places. The cell has r²SCAN+rVV10's own lattice constants. For this record DFT relaxed all but the 32 held atoms of the slab's 78 (Pt₆₄SiC₃H₉Cl), in a periodic cell of 11.10 by 11.10 Å at 120° (1.07 nm²) that is 25 Å high.", "dft": "Plane-wave PAW DFT in our DFT code, with a cutoff of 570 eV (around which the plane waves fade out), a 3×3 mesh of k-points centred on Γ, Gaussian smearing of 0.2 eV and a dipole correction. Each gas is one molecule in a box, at the same cutoff. Structures were converged on r²SCAN+rVV10's own forces, to 0.03 eV/Å unless a doubt says otherwise, by our optimiser, in which a learned potential only chooses the next point. Each energy is then a single point with a search for lower electronic states, magnetic ones included. The values in rev-vdW-DF2 and RPBE are such single points on r²SCAN+rVV10's structures, and not those methods' own minima or saddles. RPBE has no dispersion term, so can put a state that dispersion binds, as it does a large adsorbed molecule, far too high.", "search": "Paths were searched with the potential PET-MAD (PET-MAD-S 1.6, learned from r²SCAN without spin), with D3(BJ) added. From 1 choice of reacting atoms it relaxed 220 poses with the bonds half made, tried to climb from 6 of them to saddles, and drove the bonds from 20 other starts, and found 22 paths, repeats included. A second learned potential made 120 further searches for saddles. 5 of the lowest paths were then tried in DFT. The record gives one that runs downhill from the gas if there is one, and otherwise the lowest, preferring those without side reactions. Each saddle has a negative curvature in DFT, and was followed down on both sides. A lower path, or another reaction altogether, may exist.", "zero_point_terms": "They are harmonic, from the vibrations of 18 atoms at and around the reacting bonds, with all the others held. Each is for r²SCAN+rVV10's own states, and needn't suit a method whose value is between others.", "warnings": "The optimiser's points go through the program's interface for dynamics, which can warn of a trajectory's energy whenever the search jumps to an unrelated structure. A real change of electronic state at a given structure shows against its single point, and is then listed as a doubt."}, "known_errors": ["This sort of step hasn't been checked against measurements. Where 17 of our saddles' energies from the gas were set against experiments, mostly for small molecules on silicon and metals, r²SCAN+rVV10 was off by 0.38 eV on average (70% of their mean size), and too low in 16. On the same structures the error was 0.30 eV (55%) in rev-vdW-DF2, 0.28 eV (51%) in RPBE.", "In 97 random steps of this kind, searched with one potential, a second search with twice the tries found a path more than 0.1 eV lower, or one with no barrier, in 16, where barriers averaged 0.9 eV. Three slower ones hadn't ended, and neither search can find a mechanism that wasn't among its routes.", "On our structures, mostly of non-metals, VASP's single points repeated 133 of r²SCAN+rVV10's barriers to 0.008 eV on average (1% of their mean size), and 159 reaction energies to 0.012 eV (1%). A finer k-mesh moved such values by under 0.01 eV on average (under 1%), and by 0.17 eV at most.", "Energies are electronic ones, extrapolated to no smearing, with no zero-point, thermal or entropy terms and no spin–orbit coupling. They hold for this slab and coverage, and the slab's size wasn't varied for this case."], "doubts": ["Some of these results are doubtful; see the notes after them."], "reacting_bonds": {"site_and_mechanism": "from neighbouring sites", "bonds_to_form": ["Si65–Cl78"], "bonds_free_to_break_or_stay": ["Si65–Pt56", "Cl78–Pt59", "Cl78–Pt60", "Cl78–Pt64"]}, "outcome": "One saddle was found on the path.", "values": [{"quantity": "barrier", "definition": "The energy of the saddle less that of the surface before the step. The path itself starts 0.14 eV above the latter, and no barrier between those two was calculated.", "eV": {"r²SCAN+rVV10": 1.5, "rev-vdW-DF2": 1.26, "RPBE": 1.08}, "agreement": "The slab's 2 methods with dispersion span 0.24 eV, or 16% of r²SCAN+rVV10's value.", "zero_point_term_to_add_eV": {"r²SCAN+rVV10": -0.01}}, {"quantity": "reverse barrier", "definition": "The energy of the saddle less that of the path's end.", "eV": {"r²SCAN+rVV10": 0.81, "rev-vdW-DF2": 0.81, "RPBE": 1.15}, "agreement": "The slab's 2 methods with dispersion span 0.00 eV, or 0% of r²SCAN+rVV10's value.", "zero_point_term_to_add_eV": {"r²SCAN+rVV10": 0.0}}, {"quantity": "reaction energy", "definition": "The energy of the products apart less that of the surface before the step. It's negative where the step releases energy. The surface after was relaxed from this path's end, and may not be in its lowest form.", "eV": {"r²SCAN+rVV10": 1.49, "rev-vdW-DF2": 1.06, "RPBE": -0.49}, "agreement": "The slab's 2 methods with dispersion agree on the sign, and span 0.43 eV, or 29% of r²SCAN+rVV10's value. RPBE, without dispersion, has the opposite sign to r²SCAN+rVV10.", "zero_point_term_to_add_eV": {"r²SCAN+rVV10": 0.02}}, {"quantity": "reaction energy before anything leaves", "definition": "The energy of the path's end less that of the surface before the step.", "eV": {"r²SCAN+rVV10": 0.69, "rev-vdW-DF2": 0.45, "RPBE": -0.07}, "agreement": "The slab's 2 methods with dispersion agree on the sign, and span 0.24 eV, or 35% of r²SCAN+rVV10's value. RPBE, without dispersion, has the opposite sign to r²SCAN+rVV10.", "zero_point_term_to_add_eV": {"r²SCAN+rVV10": 0.0}}, {"quantity": "desorption energy of what leaves", "definition": "The energy of the products apart less that of the path's end. It includes the surface's relaxation afterwards, and no barrier to it was searched for.", "eV": {"r²SCAN+rVV10": 0.8, "rev-vdW-DF2": 0.61, "RPBE": -0.42}, "agreement": "The slab's 2 methods with dispersion agree on the sign, and span 0.19 eV, or 24% of r²SCAN+rVV10's value. RPBE, without dispersion, has the opposite sign to r²SCAN+rVV10.", "zero_point_term_to_add_eV": {"r²SCAN+rVV10": 0.02}}], "rate_constants": {"about": "log₁₀ of rates in s⁻¹ over one saddle at one site, by harmonic transition-state theory. Each takes its method's energies, and r²SCAN+rVV10's quantum vibrations of the atoms that the zero-point terms cover, with those under 50 cm⁻¹ raised to that. The spread is that of the methods with dispersion. It isn't the whole error, since tunnelling, other paths, anharmonic motion and the other atoms' entropy are left out. None is given where a barrier is too low for the theory, or from a molecule that the method binds by under 3kT. They haven't been checked against measurements, and aren't rates of growth or etching.", "tables": [{"of": "From the surface before the step over the saddle.", "rates": [{"celsius": 100, "log10_per_second": {"r²SCAN+rVV10": -7.6, "rev-vdW-DF2": -4.4, "RPBE": -1.8}, "spread_in_decades": 3.2}, {"celsius": 200, "log10_per_second": {"r²SCAN+rVV10": -3.3, "rev-vdW-DF2": -0.8, "RPBE": 1.2}, "spread_in_decades": 2.5}, {"celsius": 300, "log10_per_second": {"r²SCAN+rVV10": -0.5, "rev-vdW-DF2": 1.6, "RPBE": 3.2}, "spread_in_decades": 2.1}, {"celsius": 400, "log10_per_second": {"r²SCAN+rVV10": 1.4, "rev-vdW-DF2": 3.2, "RPBE": 4.6}, "spread_in_decades": 1.8}]}, {"of": "Backwards from the path's end over the saddle. The molecule can desorb instead, so this doesn't rank gases by how readily they react.", "rates": [{"celsius": 100, "log10_per_second": {"r²SCAN+rVV10": 0.9, "rev-vdW-DF2": 0.8, "RPBE": null}, "spread_in_decades": 0.1}, {"celsius": 200, "log10_per_second": {"r²SCAN+rVV10": 3.1, "rev-vdW-DF2": 3.1, "RPBE": null}, "spread_in_decades": 0.0}, {"celsius": 300, "log10_per_second": {"r²SCAN+rVV10": 4.6, "rev-vdW-DF2": 4.6, "RPBE": null}, "spread_in_decades": 0.0}, {"celsius": 400, "log10_per_second": {"r²SCAN+rVV10": 5.7, "rev-vdW-DF2": 5.6, "RPBE": null}, "spread_in_decades": 0.1}]}]}, "notes": ["A separate search over sites and conformers found no product of this equation alone that lies more than 0.05 eV below this path's."], "states": {"about": "All of these are r²SCAN+rVV10's, unless a key names another method. An atom's number is its place in the cell, and a bonded neighbour is any atom within about 1.3 times the sum of the covalent radii, which at a saddle can be a mere contact. Energies count from the surface before the step, with any arriving gas far away. An imaginary wavenumber is from DFT's curvature along a direction that the optimiser's model gave, so its size is a lower limit. Where a molecule has no bound empty level, its LUMO is a state of its box. A d band's centre is taken from 10 eV below the Fermi level to 5 eV above. The dipole is the whole cell's, and is positive where its positive end is on top.", "in_order": [{"state": "the surface before the step", "is": "a minimum", "energy_eV": 0.0, "lengths_Å": {"Si65–Cl78": 4.43, "Si65–Pt56": 2.35, "Cl78–Pt59": 2.47, "Cl78–Pt60": 2.49, "Cl78–Pt64": 2.48}, "bonded_neighbours_Å": {"Pt56": "Si65 2.35, 9 Pt at 2.70 to 2.94", "Pt59": "Cl78 2.47, 9 Pt at 2.68 to 2.99", "Pt60": "Cl78 2.49, 9 Pt at 2.66 to 2.99", "Pt64": "Cl78 2.48, 9 Pt at 2.68 to 2.98", "Si65": "C74 1.87, C66 1.87, C70 1.88, Pt56 2.35", "Cl78": "Pt59 2.47, Pt64 2.48, Pt60 2.49"}, "bader_charges_e": {"Pt56": -0.53, "Pt59": 0.05, "Pt60": 0.05, "Pt64": 0.04, "Si65": 2.79, "Cl78": -0.34}, "work_function_eV": 5.13, "d_band_centres_from_the_fermi_level_eV": {"Pt56": -2.84, "Pt59": -2.69, "Pt60": -2.7, "Pt64": -2.67}, "dipole_e_Å": 0.4}, {"state": "the path's start", "is": "a minimum", "energy_eV": 0.14, "lengths_Å": {"Si65–Cl78": 3.82, "Si65–Pt56": 2.36, "Cl78–Pt59": 4.65, "Cl78–Pt60": 2.51, "Cl78–Pt64": 3.67}, "other_bonds_since_the_reactants": "Pt57–Cl78 and Pt61–Cl78 formed"}, {"state": "the saddle", "is": "a saddle", "energy_eV": 1.5, "lengths_Å": {"Si65–Cl78": 2.45, "Si65–Pt56": 2.81, "Cl78–Pt59": 3.75, "Cl78–Pt60": 2.32, "Cl78–Pt64": 3.87}, "angles_deg": {"Pt56–Si65–Cl78": 78, "Pt59–Cl78–Si65": 130, "Pt60–Cl78–Si65": 111, "Pt64–Cl78–Si65": 157}, "imaginary_wavenumber_per_cm": 138, "bonded_neighbours_Å": {"Pt56": "9 Pt at 2.77 to 2.94, Si65 2.81", "Pt59": "9 Pt at 2.75 to 2.81", "Pt60": "Cl78 2.32, 9 Pt at 2.77 to 2.82", "Pt64": "9 Pt at 2.76 to 2.81", "Si65": "C66 1.87, C70 1.89, C74 1.89, Cl78 2.45, Pt56 2.81", "Cl78": "Pt60 2.32, Si65 2.45"}, "bader_charges_e": {"Pt56": -0.17, "Pt59": -0.05, "Pt60": 0.11, "Pt64": -0.06, "Si65": 2.66, "Cl78": -0.48}, "work_function_eV": 5.0, "dipole_e_Å": 0.48}, {"state": "the path's end", "is": "a minimum", "energy_eV": 0.69, "lengths_Å": {"Si65–Cl78": 2.14, "Si65–Pt56": 4.21, "Cl78–Pt59": 3.71, "Cl78–Pt60": 2.6, "Cl78–Pt64": 3.67}, "bonded_neighbours_Å": {"Pt56": "9 Pt at 2.76 to 2.80", "Pt59": "9 Pt at 2.75 to 2.80", "Pt60": "Cl78 2.60, 9 Pt at 2.79 to 2.83", "Pt64": "9 Pt at 2.75 to 2.80", "Si65": "C66 1.85, C74 1.85, C70 1.86, Cl78 2.14", "Cl78": "Si65 2.14, Pt60 2.60"}, "bader_charges_e": {"Pt56": -0.07, "Pt59": -0.06, "Pt60": 0.04, "Pt64": -0.06, "Si65": 2.93, "Cl78": -0.7}, "work_function_eV": 4.62, "dipole_e_Å": 0.71}, {"state": "the surface after the step", "is": "a minimum", "bonded_neighbours_Å": {"Pt56": "9 Pt at 2.78 to 2.79", "Pt59": "9 Pt at 2.78 to 2.79", "Pt60": "9 Pt at 2.78 to 2.79", "Pt64": "9 Pt at 2.77 to 2.79"}, "bader_charges_e": {"Pt56": -0.05, "Pt59": -0.05, "Pt60": -0.05, "Pt64": -0.05}, "work_function_eV": 5.82, "dipole_e_Å": 0.0}, {"state": "the leaving gas", "is": "a molecule of SiC₃H₉Cl", "lengths_Å": {"Si65–Cl78": 2.08}, "bonded_neighbours_Å": {"Si65": "C74 1.86, C70 1.86, C66 1.86, Cl78 2.08", "Cl78": "Si65 2.08"}, "bader_charges_e": {"Si65": 2.96, "Cl78": -0.81}, "homo_lumo_gap_eV": {"r²SCAN+rVV10": 7.08}}]}, "structures": {"about": "Positions in Å of the reacting groups and the atoms that hold them, with the vacuum along +z. The slab is periodic in its plane, so two bonded atoms may be printed a cell apart. The minima and saddles are r²SCAN+rVV10's.", "the path's start": "Pt56 4.10 3.97 12.98; Pt57 5.46 6.46 12.79; Pt59 8.34 1.56 12.80; Pt60 6.93 3.90 12.79; Pt61 8.44 6.48 12.78; Pt64 9.74 3.98 12.75; Si65 3.78 3.83 15.31; C66 3.69 5.56 16.05; H67 2.81 6.09 15.68; H68 3.59 5.47 17.14; H69 4.57 6.17 15.84; C70 5.19 2.85 16.05; H71 6.17 3.26 15.84; H72 5.06 2.81 17.14; H73 5.17 1.82 15.68; C74 2.20 2.96 15.83; H75 2.15 1.93 15.49; H76 2.17 2.95 16.93; H77 1.29 3.47 15.48; Cl78 7.04 5.66 14.58", "the saddle": "Pt56 4.17 4.00 13.01; Pt57 5.55 6.43 12.77; Pt59 8.35 1.58 12.77; Pt60 6.94 4.01 12.85; Pt61 8.36 6.43 12.78; Pt64 9.75 4.01 12.77; Si65 4.35 4.15 15.81; C66 4.17 6.00 15.97; H67 3.32 6.37 15.39; H68 4.00 6.23 17.03; H69 5.06 6.53 15.64; C70 5.03 3.44 17.41; H71 5.93 3.94 17.76; H72 4.26 3.54 18.18; H73 5.26 2.37 17.32; C74 2.68 3.26 15.77; H75 2.75 2.21 15.47; H76 2.31 3.29 16.80; H77 1.94 3.76 15.12; Cl78 6.70 3.95 15.16", "the path's end": "Pt56 4.14 4.01 12.78; Pt57 5.54 6.43 12.79; Pt59 8.33 1.59 12.78; Pt60 6.93 4.01 12.85; Pt61 8.33 6.43 12.78; Pt64 9.73 4.01 12.78; Si65 5.66 4.78 16.64; C66 5.59 6.58 16.23; H67 5.20 6.74 15.21; H68 4.90 7.09 16.91; H69 6.57 7.06 16.30; C70 6.28 4.46 18.36; H71 7.23 4.96 18.54; H72 5.55 4.84 19.09; H73 6.41 3.39 18.54; C74 4.09 3.87 16.28; H75 4.21 2.79 16.35; H76 3.31 4.17 16.98; H77 3.72 4.10 15.27; Cl78 7.20 3.91 15.43"}, "notes_on_the_results": {"doubts": ["The program warned of the electronic state or energy of the surface before the step (unconfirmed nonmagnetic state).", "The program warned of the electronic state or energy of the path's start (unconfirmed nonmagnetic state).", "The program warned of the electronic state or energy of the saddle (unconfirmed nonmagnetic state).", "The program warned of the electronic state or energy of the path's end (unconfirmed nonmagnetic state).", "The program warned of the electronic state or energy of the surface after the step (unconfirmed nonmagnetic state)."]}, "run_times": ["search for the lowest product with the learned potential PET-MAD and D3(BJ), 2 runs (78 atoms): 84 to 357 s each on 16 vCPUs (AMD EPYC, Intel Xeon).", "first guesses at the step's saddles with the learned potential PET-MAD and D3(BJ), 2 runs (78 atoms): 218 to 392 s each on 16 vCPUs (Intel Xeon).", "relaxations with a learned potential, and not DFT, 2 runs (64 to 78 atoms): 2 to 41 s each on one shared H100.", "checks of the proposed structures with the learned potential PET-MAD and D3(BJ), 3 runs (78 atoms): 11 to 95 s each on 8 vCPUs (AMD EPYC).", "r²SCAN+rVV10 relaxation in our DFT code, with the learned potential PET-MAD choosing the steps, 9 runs (64 to 78 atoms): 84 to 914 s each on 16 vCPUs (AMD EPYC, Intel Xeon).", "r²SCAN+rVV10 single point in our DFT code, with a search for lower electronic states, 12 runs (64 to 78 atoms): 1,495 to 7,534 s each on 16 vCPUs (AMD EPYC, AMD EPYC 9755, Intel Xeon).", "r²SCAN+rVV10 relaxation of a molecule in our DFT code, with the learned potential PET-MAD choosing the steps, 3 runs (14 atoms): 44 to 66 s each on 8 vCPUs (Intel Xeon).", "r²SCAN+rVV10 single point of a molecule in our DFT code, with a search for lower electronic states, 3 runs (14 atoms): 52 to 69 s each on 8 vCPUs (Intel Xeon).", "search for the step's paths with the learned potential PET-MAD and D3(BJ) (78 atoms): 1,317 s on 16 vCPUs (Intel Xeon).", "searches for saddles and their ends with a learned potential, and not DFT, 3 runs (78 atoms): 7 to 163 s each on one shared H100.", "turning groups about their bonds, with no energies: 2 s on 4 vCPUs (AMD EPYC).", "r²SCAN+rVV10 search for saddles and their ends in our DFT code, with the learned potential PET-MAD choosing the steps (78 atoms): 2,791 s on 16 vCPUs (AMD EPYC).", "rev-vdW-DF2 single point of a molecule in our DFT code, with a search for lower electronic states (14 atoms): 30 s on 8 vCPUs (Intel Xeon).", "RPBE single point of a molecule in our DFT code, with a search for lower electronic states (14 atoms): 17 s on 8 vCPUs (Intel Xeon).", "rev-vdW-DF2 single point in our DFT code, with a search for lower electronic states (78 atoms): 367 s on 16 vCPUs (AMD EPYC).", "RPBE single point in our DFT code, with a search for lower electronic states (78 atoms): 561 s on 16 vCPUs (AMD EPYC).", "rev-vdW-DF2 single points on 3 structures in our DFT code, with a search for lower electronic states (78 atoms): 1,213 s on 16 vCPUs (AMD EPYC).", "RPBE single points on 3 structures in our DFT code, with a search for lower electronic states (78 atoms): 1,467 s on 16 vCPUs (AMD EPYC).", "r²SCAN+rVV10 force constants by finite differences in our DFT code, 4 runs (64 to 78 atoms): 1,017 to 8,274 s each on 16 vCPUs (AMD EPYC, Intel Xeon).", "r²SCAN+rVV10 force constants by finite differences in our DFT code (14 atoms): 524 s on 8 vCPUs (Intel Xeon)."]}